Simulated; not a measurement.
{"formula": "Ta2O5", "space_group": "C2/c", "property": "point defect", "of": {"defect": "Gd on Ta's site"}, "method": {"name": "DD-RSH-CAM supercell at one k-point, with the atoms relaxed from where r²SCAN left them after a search in PBEsol, and corrected for its size, with r²SCAN's changes of energy in a larger supercell of 168 atoms, with the 4f electrons of Gd held in the core, as many as Gd³⁺ has", "program": "VASP 6.6.1, with our DFT code for the band gap and the permittivities, and pydefect 0.10.1 for the correction", "known_error": "This sort of defect wasn't checked systematically, but donors' levels deeper than 0.1 eV were 0.4 eV from measured ones on average, and anion vacancies' 0.2 eV; any level at which the 4f shell of Gd gains or loses an electron is missing, and so is any charge that needs one; those tests had no larger supercell and no relaxation in the hybrid. This method failed a later check on impurities of many sorts, though it would have passed without the cases in Ge. It missed 6 of 24 measured levels, and we allowed at most a fifth. With each missed one put at a band edge, it was off by 19% of the gap on average, and a guess of mid-gap by 28%. That leaves out 82 more, which it hadn't settled or hadn't been run for. Of the 17 in hosts other than Ge it missed 3, and was off by 14%, against that guess's 25%."}, "notes": ["Charges from 0 to −2 were calculated, in a supercell of 70 atoms whose images lie 9.7 Å apart. There, at one mean-value k-point, away from Γ, VASP relaxed 28 defect structures with PBEsol, and then, with r²SCAN, the best at each charge that the defect held. A relaxation stops, often at its first step in the second functional, once it is predicted to gain under 4 meV more in the first or 8 meV in the second, and that gain is counted. One that runs out of steps may have up to 50 meV left. The size correction (after Kumagai and Oba) uses a static permittivity of 20 to 47 by axis.", "VASP then relaxed the perfect cell and three of the defect's structures in DD-RSH-CAM, on the same lattice. The perfect cell's atoms moved by up to 0.07 Å, which gained 0.40 eV, and the defect's structures were given the same moves beforehand. The valence-band top is the perfect cell's highest level, moved by r²SCAN's step from its k-point to the true top. The gap of 5.71 eV is DD-RSH-CAM's by our DFT code on r²SCAN's structure, plus the 0.03 eV by which relaxing widened it at the cell's k-point. These values leave out spin–orbit coupling, which narrows the ground state's gap by 0.04 eV. DD-RSH-CAM's share of exact exchange falls from 100% at short range to 20% at long range, which is the inverse of the crystal's electronic permittivity, and is half way between at 0.3 Å. Where a band edge is made of d levels whose shell isn't full, DD-RSH-CAM's gap can be far too wide: by 1 to 3 eV in the monoxides from MnO to NiO (Liu et al., 2020, J. Phys.: Condens. Matter 32, 015502). In our tests it is 0.7 eV too wide in TiO₂, whose shell is empty, and in LiCoO₂, whose cobalt has no moment, it is 6.5 eV where HSE06 gives 4.2.", "This Gd has no valence electron left to give once the defect's charge is −2, so at 0 the further holes are on the host's atoms. Only the nearest neighbours are listed, so longer bonds may be left out.", "The remaining notes are on the crystal's structure and ground state.", "In a wide-gap oxide of Ti, V, Nb, Ta, Mo or W, the gap in r²SCAN is typically 0 to 15% below the measured edge of absorption, by our tests."], "caution": "Some of these results are doubtful; see the notes after them.", "values": {"host_band_gap_eV": 5.71, "stable_charges": [0, -1, -2], "further_charges_may_be_stable": true, "transition_levels": [{"charges": "0/-1", "above_valence_band_eV": 1.61, "below_conduction_band_eV": 4.1}, {"charges": "-1/-2", "above_valence_band_eV": 2.14, "below_conduction_band_eV": 3.57}], "capture_of_a_carrier": {"charge_before": -1, "captures": "electron", "zero_phonon_line_eV": 3.57, "relaxation_energy_eV": 1.79, "mean_phonon_energy_meV": 51, "huang_rhys_factor": 35.2, "classical_barrier_to_nonradiative_capture_eV": 0.44, "emission_peak_if_radiative_eV": 1.77, "emission_width_at_300_K_eV": 0.82}}, "structure": {"cell": {"a": 12.82, "b": 4.867, "c": 5.534, "beta": 103.83}, "sites": [["Ta", "8f", 0.1403, 0.2463, 0.2653], ["O", "4e", 0, 0.1032, 0.25], ["O", "8f", 0.1103, 0.4452, 0.975], ["O", "8f", 0.2049, 0.0707, 0.6276]], "relaxed_in": "r²SCAN", "starting_structure": "a calculated one from the Open Quantum Materials Database"}, "ground_state": {"method": "r²SCAN", "program": "our DFT code", "energy_above_hull_meV_per_atom": 0, "magnetic_order": "none"}, "notes_on_the_results": {"notes": ["With r²SCAN, VASP also relaxed the states that are stable or nearly so in a larger supercell, of 168 atoms whose images lie 12.8 Å apart, and corrected them likewise. That changed their energies by +0.04 eV at 0, −0.03 eV at −1 and +0.04 eV at −2. DD-RSH-CAM wasn't run in that cell, and its energies at those charges are given the same changes.", "As the Fermi level rises through the gap, the defect's charge goes from 0 to −1, then −2. (0/−1) lies 1.61 eV above the valence-band top and 4.10 eV below the conduction-band bottom. (−1/−2) lies 2.14 eV above the valence-band top and 3.57 eV below the conduction-band bottom. No positive state was found to be stable in the gap.", "Counting from the valence-band top, the study from r²SCAN's energies, in HSE06's gap of 4.7 eV, has (0/−1) unsettled at 0.92 eV; (−1/−2) at 1.18 eV. That puts (−1/−2) 3.52 eV below HSE06's conduction-band bottom. That study's energy at a charge of −1 isn't plain r²SCAN's, whose self-interaction tends to spread a carrier. The trapped hole's energy is taken from its orbital, as calculated in the same structure without that carrier.", "At a charge of −2, it has 6 O at 2.08 to 2.37 Å, where Ta had 6 O at 1.82 to 2.15 Å. At a charge of −1, with one unpaired electron and 79% of the atoms' spin on one O, it has 6 O at 2.11 to 2.38 Å, where Ta had 6 O at 1.82 to 2.15 Å. At a charge of 0, it has 6 O at 2.08 to 2.42 Å, where Ta had 6 O at 1.82 to 2.15 Å, and lies 0.4 Å off the site, and one O atom has moved 0.8 Å off its site, and two O have formed a bond of 1.45 Å.", "The defect's own relaxation in DD-RSH-CAM gained 0.06 eV at 0, 0.05 eV at −1 and 0.02 eV at −2. With self-interaction taken out, the study in r²SCAN traps a hole 1.18 eV from the valence-band top, at a charge of −1. Methods can differ by half an eV or more on such a carrier, even on one structure.", "At a charge of −1 the defect can capture an electron from the conduction-band bottom, which frees 3.57 eV. The atoms then move, by 3.8 amu^½ Å in mass-weighted distance, and give 1.79 eV to phonons, so the emission peaks at 1.77 eV. Of that relaxation, 0.35 eV is the correction for the cell's size, mostly for the ions' polarisation beyond it. The motion and its forces are only those within the cell. By the forces that set off that motion, the phonons' mean energy is 51 meV, and so the Huang–Rhys factor is 35. That makes the band 0.71 eV wide at half its height in the cold, and 0.82 eV at 300 K. The two states' parabolas cross 0.44 eV up, which is the classical barrier to capture without light. Any error in DD-RSH-CAM's gap passes into these energies. Stiff modes rule the phonons' mean energy, so the Huang–Rhys factor is a lower bound. This isn't the light of a transition within Gd's own d or f shells, which wasn't calculated. This hybrid's light wasn't checked against measurement.", "The 4f electrons of Gd are held in the core, so any band edge, level or trapping that they would bring is left out. No run was made at a positive charge, since the search stops where PBEsol shows no level of the defect's own for more holes, so such a state isn't ruled out.", "The functionals r²SCAN, HSE06 and DD-RSH-CAM agree that this defect can turn negative (an acceptor level), and that it is stable at a charge of 0, −1 and −2. A level counts here however deep it is, and needn't dope the crystal. Further charges may be stable in each. Of the levels that can be compared, (−1/−2) differs most: r²SCAN, HSE06 and DD-RSH-CAM put it 25%, 25% and 37% of the way up their gaps, and differ by 12% of the gap. Levels that aren't settled in r²SCAN are left out of this comparison, and the functionals may differ more on those. These results aren't independent: each hybrid starts from r²SCAN's structures and spins and tries no other charge, and r²SCAN takes HSE06's band edges.", "Across a series of dopants on Ta's site in this crystal, r²SCAN, HSE06 and DD-RSH-CAM mostly agree on the trend of the levels that all three give as values. Among 12 dopants, 37 pairs of those levels have the same charges and lie at least 5% of the gap apart in some functional, and all three put 31 of these pairs in the same order. That leaves out any level that one of them doesn't settle, on which they may agree less. On whether a dopant can turn positive, negative, both or neither anywhere in the gap, they agree for 11 of the 12 whose stable charges all three give."]}, "run_times": {"this_property": ["Our DFT code, r²SCAN DFPT permittivity and Born charges with their ground state (14 atoms, 60 k-points, further k-points of its own for the field's response): 9 s on 16 vCPUs (Intel Xeon).", "Our DFT code, RPA@r²SCAN dielectric matrix at one q-point with its ground state (14 atoms, 6 k-points, 699 empty bands, 150 eV screening cutoff): 12 s on 16 vCPUs (AMD EPYC).", "Our DFT code, DD-RSH-CAM single point (14 atoms, 36 k-points): 28 s on 16 vCPUs (AMD EPYC).", "Our DFT code, DD-RSH-CAM's screened stand-in single point with band energies (14 atoms, 36 k-points, bands at 7 k-points): 66 s on 16 vCPUs (AMD EPYC).", "Our DFT code, r²SCAN single point (14 atoms, 60 k-points): 4 s on 4 vCPUs (AMD EPYC).", "Our DFT code, HSE06 single point with band energies (14 atoms, 36 k-points, bands at 7 k-points): 61 s on 16 vCPUs (AMD EPYC).", "Our DFT code, r²SCAN single point with band energies (14 atoms, 120 k-points, bands at 4 k-points): 8 s on 4 vCPUs (AMD EPYC).", "Our DFT code, r²SCAN DFPT Γ-point phonons, permittivity and Born charges with their ground state (14 atoms, 60 k-points, further k-points of its own for the field's response): 23 s on 16 vCPUs (AMD EPYC).", "pydefect, finite-size charge corrections, 21 runs: 1 to 4 s each on 4 vCPUs (AMD EPYC), summing to 54 s.", "Its runs, timed or not, include those on the perfect crystal, and the semilocal search for the defect's structures."]}}